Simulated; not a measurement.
{"formula": "Cs2LiFe(CN)6", "space_group": "Fm-3m", "property": "Bader charges", "method": {"name": "r²SCAN, with Bader's analysis of the density", "program": "our DFT code", "known_error": "In our tests on over 100 crystals, our DFT code's and VASP's mean charges of an element differed by 0.01 e in the median, and by about 0.3 e at most, in perchlorates, where our DFT code's match a calculation with all the electrons."}, "notes": ["A Bader charge is not an oxidation state: in a salt it's usually smaller, and in an alloy it also counts how the atoms share the space.", "Our own script averages the atoms' charges, and gives any maximum of the density on a bond between two like atoms of a non-metal or metalloid to those atoms.", "The remaining notes are on the crystal's structure and ground state.", "r²SCAN can choose the wrong magnetic order, or give one to a crystal that really has none."], "caution": "The crystal's structure or ground state is in some doubt; see the notes after the results.", "structure": {"cell": {"a": 10.53}, "sites": [["Cs", "8c", 0.25, 0.25, 0.25], ["Li", "4a", 0, 0, 0], ["Fe", "4b", 0.5, 0.5, 0.5], ["C", "24e", 0.3189, 0, 0], ["N", "24e", 0.2084, 0, 0]], "relaxed_in": "r²SCAN", "starting_structure": "a measured one from the Crystallography Open Database"}, "values": {"mean_charges_e": {"Cs": 0.92, "Li": 0.92, "Fe": 1.21, "C": 0.79, "N": -1.45}, "mean_basin_volumes_Å3": {"Cs": 40.8, "Li": 3.2, "Fe": 7.7, "C": 10.8, "N": 21.9}}, "ground_state": {"method": "r²SCAN", "program": "our DFT code", "energy_above_hull_meV_per_atom": 117, "magnetic_order": "ferromagnetic", "kind_of_order_is_decided_in_this_method": false}, "notes_on_the_results": {"notes": ["The remaining notes are on the crystal's structure and ground state.", "Learned potentials relaxed some other structures of this formula and put them higher, and DFT didn't calculate them, so one may still be lower.", "The magnetic order is undecided, since the lowest states are too close to rank with confidence.", "The gap depends on the order: in r²SCAN and on the same k-points, another state, with opposed spins and no net moment, has a gap that is 0.13 eV wider.", "A distortion to a lower symmetry strains the crystal by up to 1.3% and shifts atoms by up to 0.03 Å, which is averaged out in the structure that is given.", "Without a U, the gap in r²SCAN of a compound with moments on an open d shell can be several times too narrow."]}, "run_times": {"this_property": ["Our DFT code, r²SCAN single point with Bader charges (32 atoms, 64 k-points, spin-polarised): 30 s on 16 vCPUs (AMD EPYC)."]}}